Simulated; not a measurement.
{"formula": "Al2O3", "space_group": "P2_1/m", "property": "effective masses", "method": {"name": "r²SCAN without spin–orbit coupling or phonons, as the bare bands' conductivity masses, averaged over each edge's carriers at 300 K", "program": "The DFT code and BoltzTraP2 26.3.1", "known_error": "We have no test on bands as narrow as its holes', whose masses depend strongly on the functional, and whose real carriers often hop as small polarons, while in our tests the electrons' masses of 12 semiconductors were 8% off HSE06's."}, "notes": ["A carrier's mass is the harmonic mean over directions.", "The distance to the next band is the least at one k-point, among the states within 0.1 eV of the edge.", "Values are capped at 50 mₑ. A heavier mass is only rough, and the interpolation's noise can make it far too light.", "Coordinates of k are in the reciprocal axes of the conventional cell.", "The remaining notes are on the crystal's structure and ground state.", "The gap in r²SCAN is typically 20 to 30% too narrow, by our tests."], "structure": {"cell": {"a": 7.397, "b": 2.862, "c": 14.862, "beta": 102.5}, "sites": [["Al", "2e", 0.0049, 0.25, 0.3342], ["Al", "2e", 0.3659, 0.25, 0.6448], ["Al", "2e", 0.4303, 0.25, 0.1788], ["Al", "2e", 0.6349, 0.25, 0.5638], ["Al", "2e", 0.6722, 0.25, 0.9961], ["Al", "2e", 0.9904, 0.25, 0.8561], ["O", "2e", 0.1767, 0.25, 0.9511], ["O", "2e", 0.3639, 0.25, 0.517], ["O", "2e", 0.4312, 0.25, 0.3564], ["O", "2e", 0.4467, 0.25, 0.7696], ["O", "2e", 0.4825, 0.25, 0.0654], ["O", "2e", 0.7608, 0.25, 0.8748], ["O", "2e", 0.7894, 0.25, 0.3583], ["O", "2e", 0.877, 0.25, 0.6228], ["O", "2e", 0.9944, 0.25, 0.2116]], "relaxed_in": "r²SCAN", "starting_structure": "a calculated one from the Alexandria database"}, "values": {"electron_mass_mₑ": 0.51, "electron_masses_by_direction_mₑ": {"along b": 0.44, "at 5° from a": 0.48, "at 5° from the normal to the ab plane": 0.64}, "electron_density_of_states_mass_mₑ": 0.49, "effective_density_of_conduction_states_at_300_K_per_cm3": 8.7e+18, "conduction_bottom_at": "Γ", "distance_to_the_next_conduction_band_eV": 0.83, "hole_mass_mₑ": 16, "hole_masses_by_direction_mₑ": {"along b": 6.6, "at 20° from a": 45, "at 4° from [101]": "over 50"}, "hole_density_of_states_mass_mₑ": 14, "effective_density_of_valence_states_at_300_K_per_cm3": 1.4e+21, "valence_top_at": "near k = (0.51, 0.12, −0.4)", "distance_to_the_next_valence_band_eV": 0.19}, "ground_state": {"method": "r²SCAN", "program": "dft", "energy_above_hull_meV_per_atom": 93, "magnetic_order": "none"}, "notes_on_the_results": {"notes": ["Holes, whose edge lies at a point near k = (0.51, 0.12, −0.4): 6.57 mₑ along b, 44.8 at 20° from a and 70 at 4° from [101], with a harmonic mean of 15.9. Their density-of-states mass, with all bands and valleys, is 14.3 mₑ. At the edge's own wavevector, the next band lies 0.23 eV lower. Among the states within 0.1 eV of the edge, that vertical distance falls to about 0.19 eV.", "The remaining notes are on the crystal's structure and ground state.", "The crystal lies 93 meV per atom above another structure of this formula, a measured one (COD 2300448) in space group R-3c."]}, "run_times": {"this_property": ["r²SCAN single point with band energies, 5 runs (30 atoms, 30 k-points): from 17 s (bands at 154 k-points) to 24 s (bands at 189 k-points) on 16 vCPUs, summing to 1.7 min.", "r²SCAN single point with band energies (30 atoms, 30 k-points, bands at 1 k-point): 17 s on 4 vCPUs (Intel Xeon).", "BoltzTraP2, band interpolation and Boltzmann transport (30 atoms, 5 bands, 355 irreducible k-points): 5 s on 4 vCPUs (AMD EPYC).", "Together these used 28 vCPU-minutes."]}}